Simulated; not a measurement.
{"formula": "LiMnNp2O8", "space_group": "Cmmm", "property": "Bader charges", "method": {"name": "r²SCAN+U (U = 1.7 eV on Mn and 1 eV on Np), with Bader's analysis of the density", "program": "our DFT code", "known_error": "In our tests on over 100 crystals, our DFT code's and VASP's mean charges of an element differed by 0.01 e in the median, and by about 0.3 e at most, in perchlorates, where our DFT code's match a calculation with all the electrons."}, "notes": ["Sites are numbered by element in the order of the structure's list, and are given only where an element's atoms differ by 0.05 e or more.", "A Bader charge is not an oxidation state: in a salt it's usually smaller, and in an alloy it also counts how the atoms share the space.", "Our own script averages the atoms' charges, and gives any maximum of the density on a bond between two like atoms of a non-metal or metalloid to those atoms.", "The values leave out spin–orbit coupling.", "The remaining notes are on the crystal's structure and ground state.", "The ground state's moments on neptunium are the spins alone, without the orbital moments that spin–orbit coupling brings. The real moments on neptunium, and their order, may be quite different, or they may vanish.", "In our tests on oxides, the gap in r²SCAN with a U missed measured ones by 0.5 eV on average, and was about as often too wide as too narrow.", "r²SCAN+U can choose the wrong magnetic order, or give one to a crystal that really has none."], "values": {"mean_charges_e": {"Li": 0.92, "Mn": 1.9, "Np": 2.86, "O": -1.07}, "charges_of_unlike_sites_e": {"O1": -1.08, "O2": -1.12, "O3": -1.03}, "mean_basin_volumes_Å3": {"Li": 3.2, "Mn": 8.1, "Np": 14.2, "O": 13.2}}, "structure": {"cell": {"a": 6.471, "b": 6.436, "c": 6.971}, "sites": [["Li", "2a", 0, 0, 0], ["Mn", "2d", 0, 0, 0.5], ["Np", "4l", 0, 0.5, 0.2459], ["O", "4i", 0, 0.3069, 0], ["O", "4j", 0, 0.2902, 0.5], ["O", "8o", 0.2061, 0, 0.2619]], "relaxed_in": "r²SCAN+U (U = 1.7 eV on Mn and 1 eV on Np)", "starting_structure": "a calculated one from the Alexandria database"}, "ground_state": {"method": "r²SCAN+U", "program": "our DFT code", "energy_above_hull_meV_per_atom": 73, "magnetic_order": "antiferromagnetic"}, "run_times": {"this_property": ["Our DFT code, r²SCAN+U single point with Bader charges (24 atoms, 128 k-points, spin-polarised): 36 s on 16 vCPUs (Intel Xeon)."]}}